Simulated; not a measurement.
{"formula": "Cs3KCl4", "space_group": "Cmmm", "property": "relaxed structure and formation energy", "method": {"name": "r²SCAN+rVV10", "program": "dft"}, "notes": ["A learned potential took the relaxation's first steps, and DFT finished it. No distortion of lower symmetry was looked for, except any that an order of spins or orbitals brings, so the crystal may be unstable against one.", "The hull is built from a list of measured and predicted phases of these elements, in the same method. Most of those were relaxed by a learned potential and then loosely by DFT, which in a few left the potential's cell as it was.", "A label such as Cs1 counts that element's sites, in the structure's order.", "The formation energy is relative to bcc Cs, bcc K and Cl₂ molecules.", "Our list of phases has no other structure of this formula, so none was compared.", "The gap of a halide in r²SCAN+rVV10 is typically 25 to 35% too narrow, by our tests."], "values": {"formation_energy_eV_per_atom": -2.281, "energy_above_hull_meV_per_atom": 47, "cohesive_energy_eV_per_atom": 3.34, "band_gap_eV": 5.32, "gap_is_direct": false, "least_direct_gap_eV": 5.38, "density_g_per_cm3": 3.11, "volume_Å3_per_atom": 38.73, "magnetic_order": "none", "dimensions_of_bonding": 3, "is_polar": false, "nearest_neighbours_Å": {"K–Cl": 3.23, "Cs–Cl": 3.39}, "neighbours": {"Cs1": "6 Cl (4 at 3.51 and 2 at 3.53 Å) [CsCl₆ octahedron, angles 85 to 95°]", "Cs2": "6 Cl at 3.39 Å [CsCl₆ octahedron, angles 85 to 95°]", "K": "6 Cl (2 at 3.23 and 4 at 3.26 Å) [KCl₆ octahedron, angles 86 to 94°]", "Cl1": "2 K at 3.26 Å and 4 Cs (2 at 3.39 and 2 at 3.51 Å)", "Cl2": "1 K at 3.23 Å and 5 Cs (4 at 3.39 and 1 at 3.53 Å)"}, "lowest_mixture_of_other_formulas": [{"formula": "CsCl", "space_group": "Pm-3m", "share_of_atoms": 0.75, "formation_energy_eV_per_atom": -2.341, "structure_is_from": "the Materials Project"}, {"formula": "KCl", "space_group": "Fm-3m", "share_of_atoms": 0.25, "formation_energy_eV_per_atom": -2.288, "structure_is_from": "the Materials Project"}], "energy_above_that_mixture_meV_per_atom": 47}, "structure": {"cell": {"a": 9.609, "b": 13.53, "c": 4.767}, "sites": [["Cs", "2a", 0, 0, 0], ["Cs", "4f", 0.25, 0.25, 0.5], ["K", "2b", 0.5, 0, 0], ["Cl", "4h", 0.2688, 0, 0.5], ["Cl", "4i", 0, 0.261, 0]], "relaxed_in": "r²SCAN+rVV10", "before_relaxation": {"source": "a calculated one from the Alexandria database", "space_group": "Cmmm", "cell": {"a": 9.792, "b": 13.763, "c": 4.889}, "sites": [["Cs", "2a", 0, 0, 0], ["Cs", "4f", 0.25, 0.25, 0.5], ["K", "2b", 0.5, 0, 0], ["Cl", "4h", 0.2657, 0, 0.5], ["Cl", "4i", 0, 0.2597, 0]]}}, "notes_on_the_results": {"notes": ["The relaxed crystal is itself among the listed phases, one from Alexandria.", "No moments survive from a start with parallel spins.", "The band gap is indirect, from the zone-boundary point k = (0, 1, 0.5) to Γ. The least direct gap lies at Γ. Here k is in the reciprocal axes of the conventional cell."], "on_the_method": {"known_error": "On compounds with a large volume per atom in our tests, it missed measured formation enthalpies by 0.06 eV per atom and volumes by 1.7% on average. Its competing phases and elements may have used any of our builds. Put on one zero, their energies agreed within 0.13 meV per atom in nine of ten, but about one magnetic run in fifty ended in another state."}}, "run_times": {"relaxation_and_ground_state": ["The learned potential PET-MAD, first guess at the structure, which DFT may not use (8 atoms): 13 s on 4 vCPUs (AMD EPYC).", "r²SCAN+rVV10 single point (8 atoms, 32 k-points, spin-polarised): 11 s on 4 vCPUs (Intel Xeon).", "r²SCAN+rVV10 relaxation (8 atoms, 32 k-points, 5 steps): 10 s on 4 vCPUs (Intel Xeon).", "r²SCAN+rVV10 relaxation (8 atoms, 120 k-points, 2 steps): 5 s on 16 vCPUs (AMD EPYC).", "r²SCAN+rVV10 single point with band energies (8 atoms, 32 k-points, bands at 65 k-points): 5 s on 16 vCPUs (Intel Xeon).", "r²SCAN+rVV10 single point with band energies (8 atoms, 32 k-points, bands at 19 k-points): 8 s on 4 vCPUs (Intel Xeon).", "Together these used 5.5 vCPU-minutes."]}}